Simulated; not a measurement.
{"formula": "Pd8InGe2", "space_group": "C2/m", "property": "optical response and colour of a metal", "method": {"name": "r²SCAN", "program": "dft", "known_error": "In our tests on 21 metals, its reflectance near 633 nm missed the measured one by 4 percentage points in the median, but by 19 to 28 in copper, TiN and AuAl₂, and in an earlier test by 38 in VN."}, "notes": ["The spectrum is that of independent particles, without local fields or spin–orbit coupling. The free electrons' damping isn't calculated, but taken as 0.1 eV. The transitions between bands are smeared by 0.1 eV, and their lifetimes, which would smooth peaks and dips, are left out.", "A reflectance is a flat surface's at normal incidence, and the colour is that of its mirror reflection in daylight. They and ε are means over polarisations. The film is free-standing and has that mean ε, and the sunlight is AM1.5G. The sphere is far smaller than the wavelength, and a value for a range is a mean over photon energy.", "The lowest plasmon is taken as the first energy at which ε₁ rises through zero with an ε₂ under 2, or under 5 if that zero is sharp."], "values": {"unscreened_plasma_energy_of_free_electrons_eV": 4.51, "least_unscreened_plasma_energy_over_polarisations_eV": 4.13, "polarisation_of_plasmon_and_onset": "in the direction in which the crystal conducts best", "lowest_plasmon_eV": null, "interband_onset_eV": null, "reflectance_percent": {"450 nm": 50, "550 nm": 55, "633 nm": 60, "650 nm": 61}, "permittivity_at_633_nm": {"ε1": -7.0, "ε2": 15}, "interband_ε2": {"0.5 eV": 86, "0.75 eV": 51, "1 eV": 36, "1.25 eV": 24, "1.5 eV": 21, "2 eV": 14, "3 eV": 10, "5 eV": 6.0}, "plasmonic_quality_−ε1/ε2_at_633_nm": 0.46, "colour_CIELAB": {"L*": 79, "a*": 2, "b*": 6, "C*": 6}, "sunlight_absorbed_by_an_opaque_piece_percent": 37, "daylight_through_a_10_nm_film_percent": 32, "width_of_hyperbolic_range_eV": 0.0, "absorption_of_a_small_sphere_in_water_um2_per_um3": {"400 to 700 nm": 21, "700 to 1350 nm": 5.3}, "mean_interband_ε2_from_800_to_2500_nm": 39}, "structure": {"cell": {"a": 7.4, "b": 11.083, "c": 4.49, "beta": 107.2}, "sites": [["Pd", "4g", 0, 0.2396, 0], ["Pd", "4i", 0.3827, 0, 0.179], ["Pd", "8j", 0.1968, 0.1252, 0.5927], ["In", "2a", 0, 0, 0], ["Ge", "4h", 0, 0.3202, 0.5]], "relaxed_in": "r²SCAN", "starting_structure": "a calculated one from the Alexandria database"}, "ground_state": {"method": "r²SCAN", "program": "dft", "energy_above_hull_meV_per_atom": 68, "magnetic_order": "none"}, "notes_on_the_results": {"notes": ["The free electrons' plasma energy is 4.51 eV (4.9 at 6° from c, 4.5 nearly perpendicular to the bc plane and 4.1 along b). The plasmon is given for light polarised in the direction in which the crystal conducts best. That polarisation's ε₁ first rises through zero at 4.50 eV, but with an ε₂ of 6.2 that is too damped to count as a plasmon. That polarisation has no plasmon up to 24 eV.", "For light polarised in the direction in which the crystal conducts best, the ε₂ of the transitions between bands is already over 1 at 0.3 eV, the lowest energy that is looked at, so no onset is given.", "At 633 nm, depending on the polarisation, the reflectance runs from 57 to 63%, a contrast of 6 points.", "The absorption of a small sphere of it in water has no strong, clear peak between 0.5 and 5 eV, but rises to 66 μm² per μm³ by 5 eV. The sphere's plasmon needs ε₁ near −3.5 and a small ε₂.", "From 4.44 eV to 5.79 eV, ε₁ is negative for one polarisation and positive for another, and that is the widest of several such stretches. But to count as hyperbolic it has to be larger in size than ε₂ in both, and no such range is 0.05 eV wide. Within that stretch it comes nearest at 5.29 eV, where ε is −0.54 + 6.1i along b and 0.51 + 5.7i perpendicular to the ab plane.", "The remaining notes are on the crystal's structure and ground state.", "Another structure of this formula, one from Alexandria in space group Immm, lies 35 meV per atom below the crystal."]}, "run_times": {"this_property": ["r²SCAN single point with independent-particle optics (11 atoms, 360 k-points, 180-point k-mesh for the optics, 188 bands, k·p interpolation between the k-points): 3.1 min on 16 vCPUs (Intel Xeon)."]}}